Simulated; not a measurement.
{"step": "CCCCC* → CCCC* + C*", "face": "Rh(211)", "about": "Part of a survey of atoms and small clusters of C, B, Si and P, some with N or O, which a precursor or co-reactant might leave in the thermal atomic layer deposition of Rh on itself. The slab was cut from the crystal at rev-vdW-DF2's lattice (a = 3.811 Å), and is 8.4 Å thick, with its lowest 50% of atoms held. It has (111) terraces three atoms wide, between (100) steps. In rev-vdW-DF2's tests of this slab with Cl, CO and an adatom, a finer k-mesh than the energies' moved an energy of adsorption by up to 0.02 eV (1.3%), a wider cell (where the site was the same) by 0.006 eV (0.4%), and more held layers by 0.03 eV (1.7%), where the percentages are of those energies' mean size. The clean slab has no moment in rev-vdW-DF2, but r²SCAN+rVV10 has a magnetic state that is 2 meV an atom lower, which isn't used.", "method": "Plane-wave PAW DFT in our DFT code. rev-vdW-DF2 made the structures and vibrations, from starts that learned potentials proposed, and r²SCAN+rVV10, optB88-vdW and RPBE are single points on those structures. optB88-vdW is close kin to rev-vdW-DF2, so their agreement shows little, and RPBE has no dispersion, so it binds large fragments too weakly. A star marks what is adsorbed. Each fragment is alone in its cell on a clean face, where a film that grows is crowded and rough. Energies are electronic, with no zero-point energy unless they say so. The slab is Rh72, with its lowest 36 atoms held, in a cell of 1.07 nm² by 22.5 Å, with a dipole correction. Its k-mesh is 2×2 shifted for structures and 3×3 for energies, which are extrapolated from a Gaussian smearing of 0.2 eV. Each energy had a search for lower electronic states. rev-vdW-DF2's also tested for a magnet, and the other methods have spin only where it found one. Wavenumbers are with the slab held still, so by the reduced mass the stretch of a bond to one of its atoms is too low, by up to about half where that atom is much the lighter. Reactants and products are each at their lowest found, and apart, from runs that aren't among those timed here. Atoms count as bonded within 1.22 times the sum of their covalent radii plus 0.1 Å, and hollows of different stacking aren't told apart.", "search": "The learned potential PET-MAD began 18 scans and 40 guesses with the bonds half made, and refined the lowest, which it also tried at 24 other places. Another learned potential climbed from 32 copies of the lowest tops. DFT tried 3 of the lowest paths, and a lower one may exist. Moves between sites and conformers are taken to be faster than the step. One calculator jumped between all these structures, which is the likely cause of any warning on its trajectory's energy.", "known_errors": ["Against 15 barriers of small molecules on Ru, Rh, Ir and NiAl, derived from measurements (three are those of functionals that match molecular beams, one of them RPBE), the mean absolute error was 0.41 eV (46% of the mean size) in rev-vdW-DF2, 0.50 (55%) in r²SCAN+rVV10, 0.35 (39%) in optB88-vdW and 0.16 (18%) in RPBE. On average rev-vdW-DF2 put the 7 from the gas 0.56 eV (77%) too low, the 5 splittings on the surface 0.29 eV (31%) too low and the 3 recombinations 0.28 eV (22%) too high. In rev-vdW-DF2, 29 differences between them of over 0.2 eV (0.87 on average) were 58% off, and 86% had the right sign. So rev-vdW-DF2 missed our pass mark (0.2 eV and 25%, with differences under 50% off and 85% right in sign). RPBE met it. Trends between faces are barely tested. No measured case had a halogen, a precursor or a large ligand, or was on Mo or a silicide.", "No measured case had B, Si, P, a bare cluster or a C–C scission, and the error in an energy of formation grows with each atom.", "A random 162 steps were searched again on PET-MAD alone, about three times as hard and from another seed. In rev-vdW-DF2 its top was over 0.1 eV lower (about 14% of a typical barrier) in 24, and that much higher in 11. Only 10 of the lower ones were converged saddles that lead to the products, and those were at most 0.5 eV lower.", "As a test of the program alone, VASP made r²SCAN+rVV10 single points on the same structures for 1099 steps of smaller fragments without spin. Its barriers differed from our DFT code's by a mean 0.004 eV (0.6% of their mean size), and by at most 0.03."], "outcome": "The top is a saddle that was converged on DFT's forces, with a negative curvature along its mode. DFT relaxations from its two sides gave the structures before and after it. Those could stop at 0.05 eV/Å, so either may be a shelf and no true minimum.", "top_above_the_reactants_eV": {"rev-vdW-DF2": 1.12, "r²SCAN+rVV10": 1.24, "optB88-vdW": 1.15, "RPBE": 1.06, "range": "0.18 eV, 16% of their mean size (0.12 eV without RPBE)"}, "reaction_energy_eV": {"rev-vdW-DF2": -0.97, "r²SCAN+rVV10": -1.07, "optB88-vdW": -0.82, "RPBE": -0.94, "range": "0.25 eV, 26% of their mean size (0.25 eV without RPBE)", "signs": "agree"}, "rates": {"about": "By transition-state theory, at kT/h over the highest in free energy of the top and the two sides, with no tunnelling, diffusion or count of equivalent paths. Where two fragments meet, a constant is per site, and is to be multiplied by both coverages. The adsorbate's atoms vibrate harmonically on a rigid slab, with imaginary modes and those under 50 cm⁻¹ raised to that, which understates the entropy of what is loosely bound.", "°C": [200, 300, 400], "forward": {"rev-vdW-DF2_zero_point_change_to_the_top_eV": -0.08, "rev-vdW-DF2_prefactor_over_the_top_at_300_°C_per_s": "1.9e+13", "log10_rate_constant_per_s": {"rev-vdW-DF2": [2.1, 4.1, 5.5], "r²SCAN+rVV10": [0.8, 3.0, 4.6], "optB88-vdW": [1.7, 3.8, 5.3], "RPBE": [2.7, 4.6, 6.0], "range": [1.9, 1.6, 1.4], "range_without_RPBE": [1.3, 1.1, 0.9]}}, "backward": {"rev-vdW-DF2_zero_point_change_to_the_top_eV": -0.02, "rev-vdW-DF2_prefactor_over_the_top_at_300_°C_per_s": "6.9e+12", "log10_rate_constant_per_s": {"rev-vdW-DF2": [-9.3, -5.4, -2.6], "r²SCAN+rVV10": [-11.6, -7.3, -4.3], "optB88-vdW": [-8.1, -4.4, -1.8], "RPBE": [-8.3, -4.6, -2.0], "range": [3.5, 2.9, 2.5], "range_without_RPBE": [3.5, 2.9, 2.5]}}}, "in_rev-vdW-DF2": {"apart": {"CCCCC*": "C to 3 Rh (×3); C to 2 Rh (×2)", "C*": "C to 5 Rh", "CCCC*": "C to 4 Rh (×2); C to 2 Rh (×2)"}, "along_the_path": {"before": {"eV_against_the_top_on_the_structures_mesh": -1.09, "parting_C1–C2_Å": 1.42, "bonded": "C to 2 Rh (×4); C to 3 Rh"}, "top": {"eV_against_the_top_on_the_structures_mesh": 0.0, "parting_C1–C2_Å": 1.98, "bonded": "C to 4 Rh; C to 3 Rh (×2); C to 2 Rh (×2)"}, "after": {"eV_against_the_top_on_the_structures_mesh": -1.27, "parting_C1–C2_Å": 2.89, "bonded": "C to 5 Rh; C to 3 Rh (×2); C to 2 Rh (×2)"}}, "at_the_top": {"bonds_to_the_slab_Å": {"C1–Rh(s)": [1.92, 1.96, 2.06, 2.31], "C2–Rh(s)": [2.02, 2.06, 2.48], "C3–Rh(s)": [2.02, 2.27], "C4–Rh(s)": [2.09, 2.19], "C5–Rh(s)": [1.95, 2.02, 2.08]}, "own_bonds_Å": {"C2–C3": 1.42, "C3–C4": 1.44, "C4–C5": 1.43}, "bader_charge_e": -1.27, "bader_charges_e": {"C1": -0.4, "C2": -0.28, "C3": -0.13, "C4": -0.15, "C5": -0.32}, "work_function_eV": {"clean": 5.15, "with_it": 5.3}, "d_band_centre_of_the_bonded_atoms_when_clean_eV": -1.78, "largest_move_of_a_slab_atom_Å": 0.24, "wavenumbers_cm-1": "569i 253 265 305 385 418 422 469 492 509 533 667 927 1088 1223", "structure_Å": "C1 0.00 0.00 0.03; C2 -0.08 1.94 0.43; C3 -1.48 1.80 0.64; C4 -2.54 2.77 0.62; C5 -2.17 4.11 0.29; Rh(s) 1.40 -0.13 -1.33; Rh(s) -0.73 1.57 -1.49; Rh(s) -2.06 -0.07 0.16; Rh(s) -0.01 -1.92 0.10; Rh(s) -0.35 4.18 -0.59; Rh(s) 1.66 2.42 -0.48; Rh(s) -2.85 3.26 -1.49; Rh(s) -4.20 1.62 0.08; Rh(s) -2.54 5.81 -0.59"}}, "run_times": ["a search for a fragment's poses with the learned potential PET-MAD (77 atoms): 505 s on 16 vCPUs (Intel Xeon).", "a search for a step's saddles with the learned potential PET-MAD (77 atoms): 444 s on 16 vCPUs (Intel Xeon).", "rev-vdW-DF2 search for a saddle and its ends in our DFT code, with the learned potential PET-MAD choosing the steps, 2 runs (77 atoms): 696 to 956 s each on 16 vCPUs (AMD EPYC, Intel Xeon).", "rev-vdW-DF2 relaxation of a slab in our DFT code (72 atoms): 34 s on 16 vCPUs (AMD EPYC).", "rev-vdW-DF2 single point on a slab in our DFT code, with a search for lower electronic states, 3 runs (72 to 77 atoms): 15 to 334 s each on 16 vCPUs (AMD EPYC).", "r²SCAN+rVV10 single point on a slab in our DFT code, with a search for lower electronic states, 2 runs (72 to 77 atoms): 139 to 171 s each on 16 vCPUs (AMD EPYC).", "optB88-vdW single point on a slab in our DFT code, with a search for lower electronic states, 2 runs (72 to 77 atoms): 33 to 46 s each on 16 vCPUs (AMD EPYC).", "RPBE single point on a slab in our DFT code, with a search for lower electronic states, 2 runs (72 to 77 atoms): 38 to 65 s each on 16 vCPUs (AMD EPYC, Intel Xeon).", "searches for saddles and their ends with a learned potential, and not DFT (77 atoms): 32 s on one shared H100.", "rev-vdW-DF2 force constants of an adsorbate by finite differences in our DFT code (77 atoms): 417 s on 16 vCPUs (AMD EPYC)."]}